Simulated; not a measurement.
{"formula": "HfO(SO4)", "space_group": "Pnma", "property": "large polarons", "method": {"name": "r²SCAN, by Fröhlich's model and Feynman's solution of it, from the band masses, the Born charges and the vibrations at Γ", "program": "dft", "known_error": "In our tests on six simple semiconductors and halides, the electrons' coupling lay within 20% of the value that follows from measurements in five (listed by Devreese, arXiv:cond-mat/0004497) and was half of it in CuCl (whose measured phonon we took from memory), and holes, edges of d or f bands and compounds of Pb, Bi or Po weren't tested."}, "notes": ["Spin–orbit coupling is left out. Where an edge is made of the levels of Hf, other than s levels, it can change that carrier's mass severalfold, and the other values change with the mass.", "Masses are in electron masses, at the polar phonons' energy from each band edge, and α is the Fröhlich coupling. The model leaves out short-range forces, which can trap a carrier whatever its α.", "Here k is in the reciprocal vectors of the cell that is given.", "The remaining notes are on the crystal's structure and ground state.", "The gap in r²SCAN is typically 20 to 30% too narrow, by our tests."], "caution": "Some of these results are doubtful; see the notes after them.", "structure": {"cell": {"a": 11.591, "b": 5.527, "c": 6.923}, "sites": [["Hf", "4c", 0.0606, 0.25, 0.1619], ["S", "4c", 0.3461, 0.25, 0.9737], ["O", "4a", 0, 0, 0], ["O", "4c", 0.2247, 0.25, 0.037], ["O", "4c", 0.4191, 0.25, 0.1483], ["O", "8d", 0.1323, 0.5304, 0.3617]], "relaxed_in": "r²SCAN", "starting_structure": "a guess, made by putting other elements into another crystal's structure, and relaxing or resizing it with learned potentials"}, "values": {"electron_frohlich_coupling": null, "electron_polaron_binding_meV": null, "electron_polaron_mass_m_e": null, "hole_frohlich_coupling": null, "hole_polaron_binding_meV": null, "hole_polaron_mass_m_e": null, "mean_longitudinal_polar_phonon_meV": null}, "ground_state": {"method": "r²SCAN", "program": "dft", "energy_above_hull_meV_per_atom": 8, "magnetic_order": "none"}, "notes_on_the_results": {"notes": ["A vibration at Γ is imaginary, at 59i cm⁻¹, so the crystal would distort. That vibration's kinetic energy is 97% O.", "ε∞ is 2.76. What follows is for the undistorted crystal, and leaves out any vibration that stays imaginary with the long wave's own field. By the others, 1/ε∞ − 1/ε₀, as a mean over directions, is 0.249. The longitudinal polar modes that screen most lie between 30 and 158 meV. One mean stands for them only roughly. Of all this, only ε∞ counts as a value.", "Electrons, at Γ: the conductivity mass is 0.98, and α uses ⟨√m⟩² = 1.2. Summed over the polar modes, α is 4.20, and with a mean phonon of 67 meV the length √(ħ/2mω) is 6.8 Å. The polaron is bound by 297 meV, and its mass is 4.7. With the band's anisotropy, the coupling is taken to add to the polaron's mass as α = 5.35 would in a round band. By direction and band, the masses run from about 0.47 to 2.9 or more, so one mass stands for them only roughly. Another valley at the zone-boundary point k = (0.5, 0, 0.5), 0.08 eV further from the gap, is left out. None of these numbers for the electrons counts as a value, since the crystal would distort.", "Holes, at Γ: the conductivity mass is 2.1, and α uses ⟨√m⟩² = 4.2. Summed over the polar modes, α is 7.65, and with a mean phonon of 67 meV the length √(ħ/2mω) is 3.7 Å. The polaron is bound by 610 meV, and its mass is 3700. With the band's anisotropy, the coupling is taken to add to the polaron's mass as α = 17.91 would in a round band. By direction and band, the masses run from about 0.61 to 320 or more, so one mass stands for them only roughly. The polaron's binding and mass are unsure, since so strongly coupled a carrier may well trap itself and hop, which a large polaron's model doesn't describe. None of these numbers for the holes counts as a value, since the crystal would distort, and since in some directions their band turns back short of the energy at which its mass is fitted, which can make the conductivity mass several times too light."]}, "run_times": {"this_property": ["r²SCAN DFPT Γ-point phonons, permittivity and Born charges with their ground state (28 atoms, 24 k-points, further k-points of its own for the field's response): 90 s on 16 vCPUs (AMD EPYC).", "r²SCAN single point with band energies (28 atoms, 24 k-points, bands at 56 k-points): 16 s on 16 vCPUs (AMD EPYC).", "r²SCAN single point with band energies, 4 runs (28 atoms, 24 k-points): from 14 s (bands at 1 k-point) to 38 s (bands at 4 k-points) on 4 vCPUs, summing to 86 s.", "Together these used 34 vCPU-minutes."]}}